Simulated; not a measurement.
{"formula": "Ag2CdSnSeS3", "space_group": "Cm", "property": "lattice thermal conductivity", "of": {"temperature_K": 600}, "method": {"name": "the phonons' Boltzmann equation with three-phonon, four-phonon and isotope scattering, and wave-like tunnelling between branches, on forces from r²SCAN+rVV10", "program": "The DFT code, phono3py 4.13 and FourPhonon 1.3, with our own scripts for the force constants", "known_error": "In our tests near 300 K, some in PBEsol, crystals that were too anharmonic for this method or had imaginary modes came out at 0.3 to 4 times the measured value."}, "notes": ["Se and S are ordered here on sites with like surroundings, over which a real sample may mix them at random. The conductivity is the ordered model's. Scattering by disorder is left out, so the disordered alloy's may be several times lower, above all where it mixes unlike masses.", "Wavevectors q are in the reciprocal axes of the conventional cell.", "The values leave out spin–orbit coupling.", "The remaining notes are on the crystal's structure and ground state.", "r²SCAN+rVV10 puts Cu's and Ag's filled d levels too high, so such a compound's gap is typically 0.6 to 1.1 eV too narrow, and can close."], "caution": "Some of these results are doubtful; see the notes after them.", "values": {"conductivity_W_per_m_K": null}, "structure": {"cell": {"a": 8.214, "b": 8.092, "c": 7.252, "beta": 124.16}, "sites": [["Ag", "4b", 0, 0.2295, 0], ["Cd", "2a", 0.4849, 0, 0.481], ["Sn", "2a", 0.9853, 0, 0.4856], ["Se", "2a", 0.3576, 0, 0.7452], ["S", "2a", 0.8603, 0, 0.7182], ["S", "4b", 0.3681, 0.261, 0.2417]], "relaxed_in": "r²SCAN+rVV10", "starting_structure": "a calculated one from the Open Quantum Materials Database"}, "ground_state": {"method": "r²SCAN+rVV10", "program": "dft", "energy_above_hull_meV_per_atom": 23, "magnetic_order": "none"}, "notes_on_the_results": {"notes": ["The conductivity isn't settled, since in displacements as large as thermal motion's at 600 K the cubic forces are 33.6% of the harmonic ones, and we trust force constants of the lattice at rest only up to 30%. The fitted force constants give no imaginary phonon.", "Its phonons' widths are on average 23.9% of their frequencies, counting none as over 100%, where we trust this perturbation theory only up to 8%. Without four-phonon scattering, whose calculated rates are unsure once they are so high, the mean width would be 9.5%. The solution itself came to 0.35 W/(m K), as a mean over directions. That and the figures below may be far off, and count as no values. In our tests, crystals that were too anharmonic mostly came out at 0.4 to 0.9 times their measured conductivities, but CuI at 4 times. The force constants were fitted to the forces in 178 randomly displaced supercells, with Born charges found by perturbation theory with r²SCAN.", "By direction, the solution came to 0.36 W/(m K) along a, 0.38 along b and 0.34 along c, and its principal values are 0.32, 0.36 and 0.38. The lowest lies 8° from the normal to a and b.", "The heat capacity is 1.63 MJ/(m³ K). In displacements as large as classical thermal motion's, the cubic forces are 34% of the harmonic ones. The strongest bonds set that figure, which says little of a loosely held atom. Over all the modes, most of which carry little heat, the phonons' widths are on average 23.9% of their frequencies, and would be 9.5% without four-phonon scattering. Four-phonon collisions make 49% of the scattering of those that carry the heat.", "Half of the heat is carried by phonons below 44 cm⁻¹, and nine tenths below 111, in a spectrum that reaches 352 and whose widest gap runs from 274 to 320. Half is carried by free paths of over 1.2 nm, in modes that hold 1.8% of the heat capacity. Half is carried by phonons that are faster than 1.4 km/s, and half by those that live longer than 0.73 ps. These medians follow whichever modes still carry the heat, so more scattering can raise them.", "By frequency, in steps of 25 cm⁻¹ from zero, the shares of the heat are 38, 16, 20, 15, 5, 0, 0, 0 and 1%, with 5% above 225. By branch, counted from the lowest at each wavevector, the first 6 carry 16, 17, 10, 2, 5 and 5%, and the other 18 together 45%.", "These are the 8 modes with the largest shares of the heat on this mesh of 1,458 wavevectors, each with its number of equivalent wavevectors, its frequency, speed and lifetime, and their joint share: branch 3 at q = (0, 0, 1/9), ×2, 22 cm⁻¹, 3.4 km/s, 4.7 ps, 2.5%; branch 1 at q = (0, 1/9, 0), ×2, 5 cm⁻¹, 1.1 km/s, 42 ps, 2.0%; branch 1 at q = (1/9, 0, 0), ×2, 6 cm⁻¹, 1.4 km/s, 23 ps, 2.0%; branch 1 at q = (1/9, 1/9, 0), ×4, 10 cm⁻¹, 1.5 km/s, 9.9 ps, 1.6%; branch 1 at q = (1/9, 1/9, −1/9), ×4, 10 cm⁻¹, 1.5 km/s, 9.1 ps, 1.5%; branch 1 at q = (1/9, 0, −1/9), ×2, 7 cm⁻¹, 1.5 km/s, 14 ps, 1.4%; branch 2 at q = (0, 1/9, 1/9), ×4, 11 cm⁻¹, 1.6 km/s, 7.3 ps, 1.3%; branch 2 at q = (1/9, 1/9, −1/9), ×4, 14 cm⁻¹, 1.8 km/s, 5.5 ps, 1.3%. The modes nearest Γ also stand for the longer waves that the mesh misses, so their shares, and those of the lowest frequencies, depend on the mesh. The four-phonon rates are sampled at random, so the lifetime and share of a mode that is scattered mostly that way can be far off.", "It would be 48% higher without four-phonon scattering, the same with one isotope of each element, and the same by relaxation times, which treat every collision as resisting the flow. Tunnelling between modes gives 65% of it, or 0.23 W/(m K), which is left out of the shares of the heat above. Our own correction for the longest sound waves, which phono3py's mesh samples poorly, gives 4% of the conductivity. In grains of 100 nm, whose walls scatter every phonon, it is 0.35 W/(m K), or 100% as much. Of the heat in those grains, tunnelling aside, half is carried below 48 cm⁻¹ and nine tenths below 114, and the lowest three branches carry 40%. With the bulk crystal's tunnelling, the conductivity within such a grain is 0.35 W/(m K) along a, 0.38 along b and 0.33 along c. Tunnelling isn't calculated again for the mean values without four-phonon scattering, with one isotope of each element and in grains, but is held at 0.23 W/(m K).", "By the fitted force constants, the lowest optical mode at Γ is 27 cm⁻¹, moving the atoms mostly along b, with 45% of its kinetic energy on Ag, 29% on Cd and 11% on Sn; and the lowest mode of the waves that double the cell, at q = (0, 0, 1/2), is 18 cm⁻¹, with 81% of its kinetic energy on Ag and 10% on Se. Under 40 cm⁻¹ the fit can be off by tens of cm⁻¹, and can hide a weak instability.", "At 600 K its phonons are strongly damped. Heat then also shifts their frequencies, which is left out, and can change the value by a third or more.", "A separate calculation of its harmonic spectrum, by frozen waves, found no imaginary mode at its own wavevectors."]}, "run_times": {"this_property": ["Drawing of randomly displaced supercells: 1 s on 4 vCPUs (Intel Xeon).", "r²SCAN+rVV10 single point, 182 runs: from 15 s (24 atoms, 32 k-points) to 73 s (40 atoms, 60 k-points) on 16 vCPUs (AMD EPYC), summing to 97 min.", "r²SCAN DFPT permittivity and Born charges with their ground state (8 atoms, 180 k-points, further k-points of its own for the field's response): 99 s on 16 vCPUs (AMD EPYC).", "phono3py and FourPhonon, phonon Boltzmann transport with three-phonon scattering and randomly sampled four-phonon processes, after a fit of force constants to given forces (8 atoms, 1,458 three-phonon q-points): 6.6 min on 16 vCPUs (AMD EPYC).", "Together these used 28 vCPU-hours."]}}